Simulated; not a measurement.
{"material": "Nb(110) on CaF₂(111) (fluorite structure)", "family": "metal films on oxides and halides", "design": {"metal": "Nb(110)", "substrate": "CaF2(111)"}, "interface": "Nb(110) on CaF₂(111) (fluorite structure)", "metal_structure": "bcc", "model": "A clean film on a clean face, at 0 K. It is strained to a common cell with at least six of its atoms to a layer, and never to a smaller one or a multiple of that, even where the two lattices match, so it usually meets the face at many different sites. The work of adhesion is the work to part them, or twice the metal's surface energy if that is less. The contact angle follows from it by the Young–Dupré equation.", "method": "r²SCAN+rVV10 with PAW at 450 eV, in the DFT code. The learned potential PET-MAD searched for the face's reconstruction and the film's placing, and DFT relaxed the lowest that it found, with the ceramic's lower half held and the film's outer layers rigid. There is no dipole correction. Each material's crystal and surface energy, and an insulator's band edges, were calculated once beforehand, and aren't among this design's timed runs.", "check_against_measurements": {"summary": "The work of adhesion was compared with published wetting, mostly read at second hand (Harding 1970, Ogino 1973, Li 1992, Gladkikh 2015, and others). Nearly all is of liquid drops, whose works were divided by 0.78, the median ratio of the liquids' measured tensions to the calculated surface energies. On 46 pairs, changes were 0.73 J/m² off, against 0.84 for predicting none, but changes of substrate alone were no better than predicting none, and Fe, Co and Ni on silica came out about 1 J/m² too low. So the least change is supported only for a change of metal. A single contact angle, fitted to all pairs, does better, at 0.60. Pairs that reacted in the laboratory were left out, though some are allowed here, such as Ti on MgO. The angle was not scored, and the height and the barrier are unchecked. Three pairs that were found later, on Y₂O₃ and BaTiO₃, were missed by 0.4 to 0.6 J/m², and leave those figures nearly as they are. Only 16 of the listed crystals were compared, so the rest are unchecked, as are films of Sb, Bi and compounds.", "properties": {"work of adhesion": {"bar": "missed, with an error in a change of 0.73 J/m² where at most 0.45 was allowed, and 73% of signs right where 80% were needed", "least_change_taken_as_resolved": "0.8 J/m²"}}, "failed": {"a work of adhesion's change between two substrates": "an error in a change of 0.68 J/m², against a bar of 0.45 and 0.60 for predicting no change"}}, "work_of_adhesion_J_per_m2": 0.58, "work_to_part_J_per_m2": 0.58, "work_to_part_before_sides_relax_J_per_m2": 0.82, "work_to_part_by_PET_MAD_J_per_m2": 0.48, "contact_angle_degrees": 140, "metal_surface_energy_J_per_m2": 2.48, "ceramic_surface_energy_mean_of_both_faces_J_per_m2": 0.6, "first_layer_above_highest_ceramic_atom_angstrom": 2.36, "first_layer_to_nearest_ceramic_atom": {"Nb–F": {"least_angstrom": 2.28, "mean_angstrom": 2.77}, "Nb–Ca": {"least_angstrom": 3.41, "mean_angstrom": 3.6}}, "area_angstrom2": 63.5, "film_principal_strains": [0.0272, 0.0064], "angle_as_laid_between_film_shortest_in_plane_bond_and_face_shortest_repeat_degrees": 25.3, "k_mesh": [4, 3, 1], "electron_barrier_with_HSE06_edges_eV": 2.81, "ceramic_HSE06_gap_on_its_mesh_eV": 9.53, "barrier_range_over_the_middle_atoms_eV": 0.34, "barrier_definition": "The bulk's HSE06 conduction edge, lined up on the electrostatic potential at the slab's middle atoms, less the slab's r²SCAN+rVV10 Fermi level. The range is the span of those atoms' line-ups. That span is between single sites of a thin, relaxed slab, and isn't the mean's error. In 101 test designs the innermost atoms alone moved the mean by at most about 0.25 eV.", "bulk_HSE06_and_r2SCAN_edges_seconds_on_16_CPUs": 4, "structure_relaxed_by_PET_MAD": {"cell_angstrom": [[5.745, 3.317, 0.0], [-7.66, 6.633, 0.0], [0.0, 0.0, 28.34]], "elements": ["F", "F", "F", "F", "F", "Ca", "Ca", "Ca", "Ca", "Ca", "F", "F", "F", "F", "F", "F", "F", "F", "F", "F", "Ca", "Ca", "Ca", "Ca", "Ca", "F", "F", "F", "F", "F", "F", "F", "F", "F", "F", "Ca", "Ca", "Ca", "Ca", "Ca", "F", "F", "F", "F", "F", "Nb", "Nb", "Nb", "Nb", "Nb", "Nb", "Nb", "Nb", "Nb", "Nb", "Nb", "Nb", "Nb", "Nb", "Nb", "Nb", "Nb", "Nb", "Nb", "Nb", "Nb", "Nb", "Nb", "Nb", "Nb", "Nb", "Nb", "Nb", "Nb", "Nb", "Nb", "Nb"], "positions_angstrom": [[-5.74, 5.528, 5.5], [1.919, 5.528, 5.5], [-1.91, 5.528, 5.5], [-3.825, 8.845, 5.5], [0.004, 2.212, 5.5], [-1.914, 7.737, 6.313], [0.001, 4.42, 6.313], [-3.828, 4.42, 6.313], [-5.743, 7.737, 6.313], [3.831, 4.42, 6.313], [-3.827, 6.633, 7.116], [-1.912, 3.316, 7.116], [0.002, 6.633, 7.116], [-7.657, 6.633, 7.116], [1.917, 3.316, 7.116], [-1.914, 7.739, 8.659], [0.001, 4.422, 8.659], [-3.829, 4.422, 8.659], [-5.744, 7.739, 8.659], [3.83, 4.422, 8.659], [-3.83, 6.633, 9.454], [-1.915, 3.317, 9.454], [0.0, 6.633, 9.454], [0.0, 0.0, 9.454], [1.915, 3.317, 9.454], [-5.741, 5.494, 10.298], [1.901, 5.481, 10.376], [-1.904, 5.545, 10.312], [3.795, 2.238, 10.343], [0.026, 2.239, 10.337], [-3.865, 6.683, 11.861], [-1.969, 3.31, 11.89], [0.06, 6.586, 11.962], [-1.92, 9.934, 11.842], [1.926, 3.323, 12.093], [-5.763, 5.483, 12.566], [1.954, 5.545, 12.745], [-1.935, 5.583, 12.586], [3.862, 2.204, 12.664], [0.019, 2.196, 12.627], [-1.878, 7.728, 13.504], [-0.281, 4.321, 13.602], [-3.806, 4.662, 13.548], [-5.872, 7.502, 13.627], [3.987, 4.432, 13.539], [-5.478, 15.104, 15.741], [-2.855, 14.054, 15.707], [-2.705, 17.001, 15.952], [-0.59, 10.162, 15.771], [-0.296, 12.852, 16.057], [-5.783, 12.412, 16.191], [2.42, 11.544, 16.088], [-3.252, 11.182, 15.714], [-6.997, 14.508, 18.144], [-4.335, 13.248, 18.189], [-4.088, 16.129, 18.131], [-1.971, 9.121, 18.155], [-1.731, 12.003, 18.151], [-1.505, 14.906, 18.217], [0.912, 10.734, 18.138], [1.156, 13.639, 18.217], [-5.554, 15.317, 20.509], [-2.921, 14.073, 20.509], [-2.682, 16.975, 20.509], [-0.528, 9.927, 20.509], [-0.288, 12.829, 20.509], [-5.794, 12.415, 20.509], [2.345, 11.586, 20.509], [-3.161, 11.171, 20.509], [-6.99, 14.488, 22.84], [-4.357, 13.244, 22.84], [-4.118, 16.146, 22.84], [-1.964, 9.098, 22.84], [-1.724, 12.0, 22.84], [-1.485, 14.902, 22.84], [0.909, 10.756, 22.84], [1.148, 13.659, 22.84]]}, "structure_relaxed_by_DFT": {"cell_angstrom": [[5.745, 3.317, 0.0], [-7.66, 6.633, 0.0], [0.0, 0.0, 28.34]], "elements": ["F", "F", "F", "F", "F", "Ca", "Ca", "Ca", "Ca", "Ca", "F", "F", "F", "F", "F", "F", "F", "F", "F", "F", "Ca", "Ca", "Ca", "Ca", "Ca", "F", "F", "F", "F", "F", "F", "F", "F", "F", "F", "Ca", "Ca", "Ca", "Ca", "Ca", "F", "F", "F", "F", "F", "Nb", "Nb", "Nb", "Nb", "Nb", "Nb", "Nb", "Nb", "Nb", "Nb", "Nb", "Nb", "Nb", "Nb", "Nb", "Nb", "Nb", "Nb", "Nb", "Nb", "Nb", "Nb", "Nb", "Nb", "Nb", "Nb", "Nb", "Nb", "Nb", "Nb", "Nb", "Nb"], "positions_angstrom": [[-5.74, 5.528, 5.5], [1.919, 5.528, 5.5], [-1.91, 5.528, 5.5], [-3.825, 8.845, 5.5], [0.004, 2.212, 5.5], [-1.914, 7.737, 6.313], [0.001, 4.42, 6.313], [-3.828, 4.42, 6.313], [-5.743, 7.737, 6.313], [3.831, 4.42, 6.313], [-3.827, 6.633, 7.116], [-1.912, 3.316, 7.116], [0.002, 6.633, 7.116], [-7.657, 6.633, 7.116], [1.917, 3.316, 7.116], [-1.914, 7.739, 8.659], [0.001, 4.422, 8.659], [-3.829, 4.422, 8.659], [-5.744, 7.739, 8.659], [3.83, 4.422, 8.659], [-3.83, 6.633, 9.454], [-1.915, 3.317, 9.454], [0.0, 6.633, 9.454], [0.0, 0.0, 9.454], [1.915, 3.317, 9.454], [-5.754, 5.497, 10.238], [1.917, 5.5, 10.26], [-1.911, 5.544, 10.241], [3.805, 2.225, 10.266], [0.022, 2.237, 10.248], [-3.901, 6.66, 11.775], [-1.962, 3.298, 11.783], [0.09, 6.57, 11.844], [-1.926, 9.97, 11.761], [1.927, 3.35, 11.922], [-5.754, 5.494, 12.563], [1.957, 5.547, 12.68], [-1.933, 5.571, 12.538], [3.838, 2.202, 12.629], [0.03, 2.203, 12.564], [-1.896, 7.723, 13.182], [-0.277, 4.306, 13.496], [-3.77, 4.58, 13.444], [-5.863, 7.616, 13.5], [3.991, 4.454, 13.438], [-5.495, 15.219, 15.736], [-2.817, 14.062, 15.684], [-2.703, 17.077, 15.916], [-0.557, 10.069, 15.78], [-0.297, 12.825, 15.959], [-5.749, 12.45, 16.08], [2.424, 11.531, 16.024], [-3.23, 11.188, 15.678], [-6.98, 14.537, 18.045], [-4.318, 13.258, 18.081], [-4.078, 16.138, 18.052], [-1.96, 9.142, 18.078], [-1.726, 12.021, 18.057], [-1.482, 14.918, 18.07], [0.917, 10.745, 18.053], [1.158, 13.656, 18.062], [-5.542, 15.332, 20.345], [-2.909, 14.088, 20.345], [-2.67, 16.99, 20.345], [-0.516, 9.942, 20.345], [-0.276, 12.844, 20.345], [-5.782, 12.43, 20.345], [2.357, 11.601, 20.345], [-3.149, 11.186, 20.345], [-6.978, 14.503, 22.675], [-4.346, 13.259, 22.675], [-4.106, 16.161, 22.675], [-1.952, 9.113, 22.675], [-1.712, 12.015, 22.675], [-1.473, 14.917, 22.675], [0.92, 10.771, 22.675], [1.16, 13.674, 22.675]]}, "run_times": ["search of a film's placings with PET-MAD (77 atoms): 84 s on 16 vCPUs (AMD EPYC).", "r²SCAN+rVV10 relaxation of a slab, 5 runs (32 to 77 atoms): 31 to 519 s each on 16 vCPUs (AMD EPYC, Intel Xeon).", "r²SCAN+rVV10 levels of a slab (77 atoms): 54 s on 16 vCPUs (AMD EPYC)."]}